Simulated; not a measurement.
{"formula": "CrBr3", "space_group": "R-3", "property": "the optical frequencies, with the atoms that move in each", "method": {"name": "lattice dynamics at Γ, starting from the crystal as relaxed in PBEsol", "program": "our DFT code", "run_in": "PBEsol", "as_run": ["Our DFT code calculated the vibrations at Γ by perturbation theory in PBEsol, for the relaxed crystal, in its magnetic order."], "in_general": "The harmonic frequencies at the zone centre of the primitive cell are calculated in the ground state's own method and magnetic order, for a metal or an insulator. They leave out the longitudinal shift, anharmonicity and the rest of the zone, so they can't show that a crystal is stable. Against 15 or more crystals' measurements, r²SCAN's and HSE06's highest frequency was typically 2 or 3% off, more if soft. Our DFT code gives the force constants, or VASP the forces on displaced atoms, from which our own scripts take them. The scripts impose the crystal's symmetry and the acoustic sum rule, and find the modes.", "caveats": ["It is sometimes given in P3, a subgroup of this structure's R-3."]}, "notes": ["Our DFT code calculated the vibrations at Γ by perturbation theory in PBEsol, for the relaxed crystal, in its magnetic order."], "structure": {"cell": {"a": 6.289, "c": 18.964}, "sites": [["Cr", "6c", 0, 0, 0.1665], ["Br", "18f", -0.0215, 0.3123, 0.0919]], "relaxed_in": "PBEsol", "starting_structure": "a measured one from the Crystallography Open Database"}, "values": {"lowest_optical_vibration_at_Γ_in_cm⁻¹": 67, "highest_vibration_at_Γ_without_the_longitudinal_shift_in_cm⁻¹": 302}, "notes_on_the_results": {"notes": ["Optical vibrations at Γ in cm⁻¹, each with the element that has the largest share of its kinetic energy: 67 (×2, 100% Br), 75 (97% Br), 96 (100% Br), 104 (×2, 96% Br), 114 (76% Br), 136 (×2, 86% Br), 147 (×2, 99% Br), 153 (×2, 100% Br), 177 (100% Br), 178 (100% Br), 238 (76% Cr), 254 (×2, 78% Cr), 276 (×2, 85% Cr), 302 (79% Cr). In a polar crystal these are the transverse frequencies.", "Each element's frequency in cm⁻¹, if one of its atoms moved in every primitive cell, all in step, with the other atoms held, as a root mean square over sites and directions: Cr 243 and Br 134. The root mean square of all the frequencies at Γ, with the three acoustic ones as zero, is 168 cm⁻¹."]}, "run_times": {"this_calculation": ["Our DFT code, PBEsol DFPT Γ-point phonons with their ground state (8 atoms, 100 k-points, spin-polarised): 29 s on 16 vCPUs (AMD EPYC)."]}}